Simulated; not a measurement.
{"formula": "Sr2MgS3", "space_group": "Pnma", "property": "barrier to an ion's migration", "of": {"ion": "Mg", "charge": 2, "mechanism": "interstitial", "path": "the easiest"}, "method": {"name": "r²SCAN in a supercell, on paths from nudged elastic bands in the learned potential PET-MAD", "program": "The DFT code, with UPET 0.3.1 and ASE 3.30 for the paths", "known_error": "For insulators' own interstitials we have compared only four barriers with measurements, and plain r²SCAN was 0.2 to 0.4 eV too low for F in three fluorites, and 0.06 for Ag in AgBr."}, "notes": ["The barrier is the least energy, above the lowest form of one isolated interstitial, at which the hops that were found join into an endless path. The energy to make the interstitial, its binding to other defects, and zero-point motion are left out.", "The supercell has 96 atoms and repeats every 12.0 Å, with the crystal's lattice held. The interstitial is made by adding Mg²⁺, against a uniform background charge, so no polaron goes with it.", "The potential's own figures, the hops' lengths and the size corrections come from structures that the learned potential PET-MAD relaxed and DFT didn't. The potential was trained on r²SCAN, and has no notion of charge.", "Each energy has its own size correction, for the strain between the defect and its periodic copies, which the potential finds in a cell of 288 atoms.", "The search follows a limited number of forms and hops, and can miss a lower path.", "Fixed settings of the search for hops, unless a run says otherwise: BFGS relaxes the defect's forms to 0.015 eV/Å or for 150 steps, whichever comes first. Each hop is first relaxed halfway along, in up to 5 of the roomiest ways past the atoms in between. Only hops that may bear on a barrier, and a few more, get a band, by one of those ways. Another way gets one only if its middle lies below that band's top, so a lower way can be missed. A band starts with 5 to 9 images between its ends, and has springs of 1 eV/Å² and the improved tangent. FIRE moves it to 0.3 eV/Å or for 25 steps, and then, with its top image climbing and looser limits for the others, to 0.04 eV/Å or for 80 steps. A band that passes a resting place is split there. A top image that hasn't settled is then moved on its own, by BFGS. A hop is given up if its ends relax to other places, if over 0.12 eV/Å is left on its top image, or if an atom jumps over 2.2 Å between images. In a larger cell BFGS relaxes each form and saddle to 0.01 eV/Å or for 110 steps, with a saddle kept from moving along its unstable mode, or along its band if none is found. It counts as lost there if its fastest atom's distance to one of its 4 nearest neighbours changes by over 0.3 Å. Any band still running 120 minutes into the search is stopped, and so is any relaxation at 180 minutes.", "Fixed settings of the denser bands in PET-MAD: up to 12 hops that still have no saddle, and may decide the easiest path or the barrier that was asked for, get such bands from two starts, and keep the lower. Those have 7 to 35 images between their ends, whatever number the run has set, and springs of 5 eV/Å². FIRE moves them whole for up to 250 steps, and only then do their top images climb, by BFGS. They are given up 220 minutes into the search, and in this potential the search's other two limits on time are 180 minutes longer than usual.", "Fixed settings of DFT's correction of a hop: it takes up to 10 quasi-Newton steps, which start from the potential's force constants and move no atom over 0.2 Å. They end once the next is predicted to change the energy by under 0.02 eV, or 0.06 after the last that is allowed, and that change is added. A saddle whose first forces reach 0.15 eV/Å (rms) is also tested by a step off it, if any step is left.", "The remaining notes are on the crystal's structure and ground state.", "The gap in r²SCAN is typically 20 to 30% too narrow, by our tests."], "structure": {"cell": {"a": 8.663, "b": 4.122, "c": 16.564}, "sites": [["Sr", "4c", 0.0934, 0.25, 0.2178], ["Sr", "4c", 0.2161, 0.25, 0.9516], ["Mg", "4c", 0.1081, 0.25, 0.6247], ["S", "4c", 0.0357, 0.25, 0.4031], ["S", "4c", 0.1648, 0.25, 0.7695], ["S", "4c", 0.3679, 0.25, 0.5723]], "relaxed_in": "r²SCAN", "starting_structure": "a calculated one from the Open Quantum Materials Database"}, "values": {"barrier_eV": 0.65, "path_crosses_the_crystal": "along b", "hops_calculated_in_DFT": [{"between": "form A and form E", "atoms_move_by_Å": [2.6, 1.75], "saddle_above_the_lowest_form_eV": 0.65}, {"between": "form C and form E", "length_Å": 1.68, "saddle_above_the_lowest_form_eV": 0.65}, {"between": "form A and form F", "atoms_move_by_Å": [2.93, 1.13], "saddle_above_the_lowest_form_eV": 0.66}, {"between": "form E and form F", "atoms_move_in_step": false, "atoms_move_by_Å": [2.22, 1.83, 1.13], "saddle_above_the_lowest_form_eV": 0.66}, {"between": "form E and form F", "only_turns_in_place": true, "atoms_move_by_Å": [2.23, 2.08, 1.14], "saddle_above_the_lowest_form_eV": 0.66}, {"between": "form C and form F", "atoms_move_in_step": false, "atoms_move_by_Å": [2.22, 1.13], "saddle_above_the_lowest_form_eV": 0.67}, {"between": "form E and form E", "length_Å": 0.84, "direction": "along b", "saddle_above_the_lowest_form_eV": 0.69}, {"between": "form C and form C", "length_Å": 2.34, "saddle_above_the_lowest_form_eV": 0.69}, {"between": "form A and form F", "atoms_move_in_step": false, "atoms_move_by_Å": [2.93, 2.22, 1.75, 1.13], "saddle_above_the_lowest_form_eV": 0.69}, {"between": "form A and form C", "atoms_move_in_step": false, "atoms_move_by_Å": [2.64, 1.75], "saddle_above_the_lowest_form_eV": 0.69}, {"between": "form C and form E", "length_Å": 1.22, "saddle_above_the_lowest_form_eV": 0.69}, {"between": "form E and form F", "atoms_move_in_step": false, "atoms_move_by_Å": [2.22, 1.56, 1.13], "saddle_above_the_lowest_form_eV": 0.71}, {"between": "form E and form F", "atoms_move_in_step": false, "atoms_move_by_Å": [2.23, 1.65, 1.14], "saddle_above_the_lowest_form_eV": 0.71}, {"between": "form E and form E", "length_Å": 1.77, "saddle_above_the_lowest_form_eV": 0.71}], "energy_above_the_lowest_form_eV": {"form A": 0.0, "form E": 0.52}, "neighbours_of_the_moving_ion": {"at_the_limiting_saddle": "3 S at 2.27 to 2.41 Å and 2 Sr at 3.04 to 3.54 Å", "nearest_other_atom_there": "Mg at 2.65 Å", "nearest_S_there_had_they_not_moved": "2.00 to 2.95 Å"}, "size_correction_in_the_barrier_eV": -0.02, "by_the_learned_potential_alone": {"barrier_eV": 0.63, "energies_along_the_limiting_hop_without_size_correction_eV": [0.32, 0.37, 0.5, 0.62, 0.65, 0.57, 0.5], "limiting_hop_bows_by_Å": 0.0}}, "ground_state": {"method": "r²SCAN", "program": "dft", "energy_above_hull_meV_per_atom": 58, "magnetic_order": "none"}, "notes_on_the_results": {"notes": ["As the potential relaxes it, without DFT, the interstitial can rest in several forms. Form A is a pair of Mg atoms 2.74 Å apart, in place of one on a site of Mg. Form B, which is 0.39 eV higher, is at (0.47, 0.15, 0.41), with 4 S at 2.36 to 2.72 Å and 4 Sr at 3.04 to 3.33 Å. Form C, which is 0.29 eV higher, is at (0.06, 0.25, 0.52), with 4 S at 2.25 to 2.48 Å, 3 Sr at 3.34 Å and 1 Mg at 2.48 Å. Form D, which is 0.37 eV higher, is at (0.24, 0.25, 0.32), with 3 S at 2.31 Å and 4 Sr at 3.02 to 3.34 Å. Form E, which is 0.53 eV higher, is at (0.43, 0.15, 0.00), with 4 S at 2.32 to 2.63 Å, 1 Sr at 2.95 Å and 3 Mg at 2.89 to 3.36 Å (1 atom of Sr has moved 1.0 Å). Form F, which is 0.65 eV higher, is spread out, with 3 Mg atoms off their sites in place of 2, whose sites span 4.12 Å.", "For the lowest interstitial, the other form and 2 of the other saddles, DFT's energy is that of a structure which the potential relaxed and DFT didn't, since DFT's forces on it were already small.", "On the potential's interstitial and saddle, r²SCAN found forces of 0.04 eV/Å (rms). Relaxing the saddle in r²SCAN moved atoms by up to 0.05 Å. That took 1 step for the saddle.", "Of 55 candidate hops, the potential has a finished band for 42. The search dropped 8 of the 55 beforehand, for lying over about 5 eV halfway or for sliding to another resting place. With no correction for the cell's size, it has the limiting hop's top at 0.65 eV. The lowest hops that this calculation left to the potential are one from form A to form C, of 1.75 Å in the ac plane, with its top at 0.46 eV; one from form D to form B, of 2.60 Å, at 0.49 eV; one from form A to form F, in which 4 atoms move, but not in step, by 3.13, 2.22, 1.75 and 1.13 Å, at 0.68 eV. Those with no finished band include one from form B to form B, of 0.79 Å along b, whose roughly relaxed middle lies at 0.33 eV.", "Joining hops into one network in all three directions takes 1.22 eV, by a calculation that rests partly on structures which only the potential relaxed.", "In the supercell the potential has 0.65 eV for the saddle that limits its own easiest path, and on the same structures, with no atom moved, a second potential, PET-OMat, has 0.62 eV."]}, "run_times": {"this_property": ["The learned potential PET-MAD, relaxations and nudged elastic bands for an interstitial's hops, then single points of the smaller cell in PET-OMat (97 atoms, at least 42 paths, minima and saddles relaxed again with 289 atoms): 3.8 h on 16 vCPUs (AMD EPYC).", "The learned potential PET-MAD, finite-difference Hessian to precondition DFT's steps, 16 runs (97 atoms): 59 s to 2.0 min each on 4 vCPUs, summing to 22 min.", "r²SCAN single point, 28 runs (97 atoms, 1 k-point, charged cell): 12 to 24 s each on 16 vCPUs (AMD EPYC), summing to 7.6 min.", "Together these used 64 vCPU-hours."]}}